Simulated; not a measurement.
{"formula": "MgZn3O4", "space_group": "Cm", "property": "self-trapping of a carrier as a small polaron", "of": {"carrier": "electron"}, "method": {"name": "r²SCAN supercell at one k-point, searched from several distortions in PBEsol, with the carrier's self-interaction avoided by taking its energy from an orbital of the distorted, neutral cell and its forces from a run with a twentieth of it", "program": "VASP 6.6.1, with our DFT code for the permittivities", "known_error": "In 34 cases in oxides and halides, of which only three were free holes, it agreed with measurement on whether a carrier traps itself."}, "notes": ["A starting distortion around a single atom was calculated for Zn, and for no other element.", "Only a few of the crystal's bonds and sites were distorted, so a trap elsewhere isn't ruled out.", "The remaining notes are on the crystal's structure and ground state.", "The gap of an oxide of Zn, Cd, In or tetravalent Sn in r²SCAN is often half the real one."], "values": {"trapping_energy_eV": 0.0}, "structure": {"cell": {"a": 11.784, "b": 3.25, "c": 5.609, "beta": 118.43}, "sites": [["Mg", "2a", 0, 0, 0], ["Zn", "2a", 0.2474, 0, 0.9094], ["Zn", "2a", 0.4985, 0, 0.495], ["Zn", "2a", 0.7481, 0, 0.4147], ["O", "2a", 0.0565, 0, 0.7219], ["O", "2a", 0.3064, 0, 0.3042], ["O", "2a", 0.5571, 0, 0.2204], ["O", "2a", 0.8096, 0, 0.8084]], "relaxed_in": "r²SCAN", "starting_structure": "a calculated one from the Materials Project"}, "ground_state": {"method": "r²SCAN", "program": "our DFT code", "energy_above_hull_meV_per_atom": 25, "magnetic_order": "none"}, "notes_on_the_results": {"notes": ["The supercell has 72 atoms, and its images lie 9.8 Å apart. In that cell, at one mean-value k-point, away from Γ, VASP relaxed four starting distortions with PBEsol, in which none bound the electron, and then the likeliest of them with r²SCAN. In r²SCAN, at that k-point, the undistorted cell's lowest empty orbital is 58% on O and 39% on Zn, counting only what lies within spheres about the atoms, which would miss much of it if it is s-like.", "No self-trapped electron was found. From the likeliest starting structure it spread too far to count as localised in both functionals, even when the forces that it exerts on the atoms were artificially increased. So the trapping energy is given as 0. A large polaron, wider than the cell, isn't ruled out."]}, "run_times": {"this_property": ["Our DFT code, r²SCAN single point (8 atoms, 96 k-points): 5 s on 4 vCPUs (AMD EPYC 9R45).", "Our DFT code, r²SCAN DFPT Γ-point phonons, permittivity and Born charges with their ground state (8 atoms, 160 k-points, further k-points of its own for the field's response): 1.8 min on 4 vCPUs (AMD EPYC 9R45)."]}}